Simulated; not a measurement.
{"formula": "KBr", "space_group": "Fm-3m", "property": "an insulator's onset of absorption, refractive index and limiting solar efficiency", "method": {"name": "an absorption spectrum, starting from the crystal as relaxed in r²SCAN+rVV10", "program": "dft", "settings": {"gap": "G0W0", "wavelength": 589, "thickness": 500}, "run_in": "r²SCAN+rVV10", "by_quantity": ["optical gap: r²SCAN+rVV10 with independent particles and G₀W₀'s gap, where absorption reaches 1 per μm", "band gap: G₀W₀ from r²SCAN", "birefringence: r²SCAN+rVV10 with independent particles and G₀W₀'s gap, at 589 nm; in size", "birefringence: r²SCAN+rVV10 with independent particles and G₀W₀'s gap, at long wavelengths; in size", "electronic permittivity: r²SCAN+rVV10 with independent particles and G₀W₀'s gap", "refractive index: r²SCAN+rVV10 with independent particles and G₀W₀'s gap, at 589 nm", "refractive index: r²SCAN+rVV10 with independent particles and G₀W₀'s gap, at long wavelengths"], "in_general": "Direct transitions are summed as independent particles, usually on r²SCAN's bands, and all are moved by one shift, to the chosen method's least direct gap. Excitons, local fields, phonons and spin–orbit coupling are left out. Abbe numbers are typically a quarter too high, and absorption near the edge is often only half the measured. The DFT code gives the shifted dielectric function and the gap's transitions, from few k-points, since it interpolates by k·p theory. Our own scripts work out the absorption, indices, Kane energy and a film's limiting efficiency under NREL's ASTM G173 spectrum.", "caveats": ["A shift to G₀W₀'s gap, with no excitons to draw the absorption back down, tends to make the index and its dispersion too low, most where the gap is wide."]}, "notes": ["A shift to G₀W₀'s gap, with no excitons to draw the absorption back down, tends to make the index and its dispersion too low, most where the gap is wide. Our tests of the index and the Abbe number were with HSE06's gap."], "values": {"photon_energy_at_which_absorption_reaches_1_per_μm_in_eV": 7.56, "height_of_the_onset_of_absorption_above_the_band_gap_in_eV": 0.0, "Kane_energy_of_the_transition_across_the_least_direct_gap_in_eV": 7.78, "spread_of_the_onset_of_absorption_between_polarisations_in_eV": 0, "absorption_coefficient_at_589_nm_in_per_μm": 0, "limiting_solar_efficiency_of_a_film_500_nm_thick_in_%": 0, "refractive_index_at_589_nm": 1.55, "refractive_index_at_589_nm_if_that_lies_below_the_direct_gap": 1.55, "long-wave_refractive_index_by_independent_particles": 1.54, "electronic_permittivity_by_independent_particles": 2.36, "birefringence_at_589_nm": 0, "birefringence_at_589_nm_if_that_lies_below_the_direct_gap": 0, "long-wave_birefringence_by_independent_particles": 0, "Abbe_number": 59.2, "band_gap_by_G₀W₀_to_which_the_spectrum_is_moved_in_eV": 7.56}, "structure": {"cell": {"a": 6.54}, "sites": [["K", "4a", 0, 0, 0], ["Br", "4b", 0.5, 0.5, 0.5]], "relaxed_in": "r²SCAN+rVV10", "starting_structure": "a measured one from the Crystallography Open Database"}, "notes_on_the_results": {"notes": ["Optical spectrum by independent particles, in the DFT code with r²SCAN+rVV10, without excitons, local fields, phonons or spin–orbit coupling. Every transition is moved up by 2.51 eV, which makes the least direct gap the same as in G₀W₀ from r²SCAN, 7.56 eV. That is also its band gap.", "The transition across r²SCAN+rVV10's least direct gap, at Γ, is allowed: its Kane energy 2|p|²/m is 7.78 eV, as a mean over polarisations. That is summed over the 3 transitions within about 0.03 eV of the lowest.", "Averaged over polarisations, absorption reaches 1 per μm (10⁴ cm⁻¹) at 7.56 eV, which is at the band gap of 7.56 eV, and 10 per μm at 8.01 eV. At 589 nm (2.10 eV) there is none.", "Up to 15 eV, the mean ε₂ has peaks of 4.8 at 10.0 eV and 5.3 at 12.6 eV.", "With the ions held, the mean permittivity is 2.36 in the static limit, for a long-wave index of 1.54. At 589 nm the refractive index is 1.55. The index rises by 0.0093 from 656 to 486 nm, for an Abbe number of 59.2.", "So wide a gap takes little sunlight: a film 500 nm thick would have a limiting efficiency of 0.0%."]}, "run_times": {"this_calculation": ["G₀W₀@r²SCAN quasiparticle energies with their ground state, 6 runs (2 atoms): from 2 s (2×2×2 k-mesh, 167 bands, 100 eV screening cutoff) to 1.8 min (2×2×2 k-mesh, 1,283 bands, 400 eV screening cutoff) on 4 vCPUs (Intel Xeon), summing to 2.5 min.", "r²SCAN+rVV10 single point with band energies (2 atoms, 5×5×5 k-mesh, bands at 7 k-points): 2 s on 4 vCPUs (Intel Xeon).", "r²SCAN+rVV10 single point with independent-particle optics, 2 runs (2 atoms, 6×6×6 k-mesh): 3 s (1 k-point for the optics, 8 empty bands) and 6 s (13 empty bands) on 4 vCPUs (Intel Xeon).", "Together these used 11 vCPU-minutes."]}}